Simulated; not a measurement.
{"formula": "La4CoPd3", "space_group": "Pmm2", "property": "magnetic moments under pressure", "method": {"name": "r²SCAN, from cells of slightly less and more volume with the shape and atoms relaxed, at 0 K", "program": "dft", "known_error": "In our tests of r²SCAN on three strongly magnetic metals, the net moment's fall with pressure was within 12% of the measured one in two of them, but three times too small in YFe₂, and in 29 crystals whose d ln m/d ln V was 1 or more, another meta-GGA found no magnetic order in half, and typically differed by a factor of two in the rest."}, "notes": ["The remaining notes are on the crystal's structure and ground state.", "r²SCAN puts the magnetic metals Cr, Fe and Co too low in energy beside many of their compounds, so one that has been made can seem unstable, most of all where that element is among its competing phases.", "r²SCAN can give a metal moments that are too large, or that the real one lacks, and can choose the wrong order."], "values": {"log_moment_slope_with_log_volume": 3.03, "hydrostatic_bulk_modulus_GPa": 61.8}, "structure": {"cell": {"a": 3.911, "b": 4.659, "c": 10.94}, "sites": [["La", "1a", 0, 0, 0], ["La", "1b", 0, 0.5, 0.2822], ["La", "1c", 0.5, 0, 0.523], ["La", "1d", 0.5, 0.5, 0.7873], ["Co", "1a", 0, 0, 0.7415], ["Pd", "1b", 0, 0.5, 0.5665], ["Pd", "1c", 0.5, 0, 0.2356], ["Pd", "1d", 0.5, 0.5, 0.0673]], "relaxed_in": "r²SCAN", "starting_structure": "a calculated one from the Alexandria database"}, "ground_state": {"method": "r²SCAN", "program": "dft", "energy_above_hull_meV_per_atom": 54, "magnetic_order": "antiferromagnetic"}, "notes_on_the_results": {"notes": ["With 2% less and more volume (steps of 0.02 in ln V), and the shape and atoms relaxed, in the same magnetic order, the pressure changes by +1.29 and −1.18 GPa, which is a bulk modulus of 61.8 GPa. Each 1% of volume changes a by 0.39%, b by 0.17% and c by 0.44%.", "The integral of the spin density's size, which is 0.31 μB per atom, changes by −6.14% when squeezed and by +5.96% when stretched, so d ln m/d ln V is 3.03."]}, "run_times": {"this_property": ["r²SCAN relaxation in a fixed cell, 8 runs (16 atoms, 216 k-points, spin-polarised): from 2.9 min (2 steps) to 5.2 min (4 steps) on 16 vCPUs (Intel Xeon), summing to 33 min."]}}